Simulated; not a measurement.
{"formula": "LiNpBr5", "space_group": "C2/c", "property": "effective masses", "method": {"name": "r²SCAN+rVV10 without spin–orbit coupling or phonons, as the bare bands' conductivity masses, averaged over each edge's carriers at 300 K", "program": "The DFT code and BoltzTraP2 26.3.1"}, "notes": ["A carrier's mass is the harmonic mean over directions.", "The distance to the next band is the least at one k-point, among the states within 0.1 eV of the edge.", "The moments are held in their order, which a real crystal may have lost at 300 K. Another order, even of nearly the same energy, can halve or double a heavy mass.", "In reality an actinide's 5f bands are much changed by spin–orbit coupling and by correlation, which are left out, so the figures for any edge that is made of them are only a rough guide.", "Coordinates of k are in the reciprocal axes of the conventional cell.", "The remaining notes are on the crystal's structure and ground state.", "A partly filled 5f shell has several states in r²SCAN, and a calculation can end in one that is up to 0.1 eV per atom above the lowest, with another gap and another ranking of the magnetic orders.", "The ground state's moments on neptunium are the spins alone, without the orbital moments that spin–orbit coupling brings. The real moments on neptunium, and their order, may be quite different, or they may vanish.", "r²SCAN puts the filled 5f levels of neptunium too high and the empty ones too low, so the real gap may be much wider than r²SCAN's, as it was by 1.5 to 2 eV in our tests of three dioxides.", "With spin–orbit coupling a gap in r²SCAN+rVV10 is usually too narrow, so it needn't be nearer the real one than the gap without.", "r²SCAN+rVV10 can choose the wrong magnetic order, or give one to a crystal that really has none."], "caution": "Some of these results are doubtful; see the notes after them.", "structure": {"cell": {"a": 10.581, "b": 9.415, "c": 10.666, "beta": 117.43}, "sites": [["Li", "4e", 0, 0.1341, 0.25], ["Np", "4c", 0.25, 0.25, 0], ["Br", "4e", 0, 0.6783, 0.25], ["Br", "8f", 0.1114, 0.3161, 0.1531], ["Br", "8f", 0.1756, 0.0299, 0.4828]], "relaxed_in": "r²SCAN+rVV10", "starting_structure": "a calculated one from the Alexandria database"}, "values": {"electron_mass_mₑ": 18, "electron_masses_by_direction_mₑ": {"at 17° from the normal to the bc plane": 10, "along b": 29, "at 17° from c": 36}, "electron_density_of_states_mass_mₑ": 12, "effective_density_of_conduction_states_at_300_K_per_cm3": 1.1e+21, "conduction_bottom_at": "zone-boundary point k = (1, 0, −0.5)", "distance_to_the_next_conduction_band_of_its_spin_eV": 0.01, "hole_mass_mₑ": 15, "hole_masses_by_direction_mₑ": {"at 11° from a": 13, "along b": 14, "at 11° from the normal to the ab plane": 21}, "hole_density_of_states_mass_mₑ": 7.9, "effective_density_of_valence_states_at_300_K_per_cm3": 5.6e+20, "valence_top_at": "zone-boundary point k = (0, 1, 0)", "distance_to_the_next_valence_band_of_its_spin_eV": 0.01}, "ground_state": {"method": "r²SCAN+rVV10", "program": "dft", "energy_above_hull_meV_per_atom": 60, "magnetic_order": "antiferromagnetic", "kind_of_order_is_decided_in_this_method": false}, "notes_on_the_results": {"notes": ["HSE06 puts the conduction bottom at zone-boundary point k = (0.5, 0.5, 0), so the electrons' masses may differ from these.", "The gap of these bands, 1.50 eV, is well under HSE06's, 2.88, so their edges may be other states than the real ones, or have other shapes.", "The remaining notes are on the crystal's structure and ground state.", "The magnetic order is undecided, since the lowest states are too close to rank with confidence.", "The gap depends on the order: in r²SCAN+rVV10 and on the same k-points, another state, with a net moment of 3.0 μB per formula unit, has a gap that is 0.23 eV narrower."], "on_the_method": {"known_error": "We have no test on magnets or on bands as narrow as its electrons' and holes', whose masses depend strongly on the functional, and whose real carriers often hop as small polarons."}}, "run_times": {"this_property": ["r²SCAN+rVV10 single point with band energies, 4 runs (14 atoms, 98 k-points, spin-polarised): from 2.5 min (bands at 68 k-points) to 5.1 min (bands at 301 k-points) on 16 vCPUs (Intel Xeon), summing to 15 min.", "BoltzTraP2, band interpolation and Boltzmann transport (14 atoms, 16 bands, 329 irreducible k-points): 5 s on 4 vCPUs (AMD EPYC).", "Together these used 4.1 vCPU-hours."]}}